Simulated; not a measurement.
{"formula": "Ca2GaRuO6", "space_group": "P2_1/c", "property": "surface energy and band edges", "of": {"face": "(1 0 -1)", "termination": "2 O, with O at 0.64 Å beneath it as cut"}, "method": {"name": "r²SCAN on a slab, with HSE06 for the band edges that are marked so", "program": "dft", "known_error": "Magnets with a gap are untested, and on ten faces of other crystals ionisation energies were on average 0.8 eV too low in r²SCAN and 0.4 eV off in HSE06, and up to 1.7 and 1.1 too low."}, "notes": ["The slab was started in the crystal's magnetic order, and no other was tried at the face.", "The moments are sizes, for each element's outermost atoms, however deep those lie. Each is within a sphere whose radius is about 0.4 of its atom's shortest bond, so a change in that bond at the face changes the value by that alone.", "The cut breaks 14.4 Ca–O (2.32 to 2.56 Å), 4.8 Ga–O (1.99 Å) and 4.8 Ru–O (1.96 Å) bonds per nm², for the two new faces together.", "The slab's atoms weren't shaken in DFT, so any distortion that orders the orbitals at the face may have been missed. In our tests with a U on six faces whose ions have a choice of orbitals, shaking lowered two surface energies, by 12 and 23%.", "The slab is bare and stoichiometric. A learned potential (PET-OMat) chose its cut and starting positions, from which r²SCAN relaxed it, with its middle held. A reconstruction may have been missed.", "The remaining notes are on the crystal's structure and ground state.", "r²SCAN can choose the wrong magnetic order, or give one to a crystal that really has none."], "caution": "The crystal's structure or ground state is in some doubt; see the notes after the results.", "values": {"surface_energy_J_per_m2": 1.44, "ionisation_energy_eV": 5.77, "electron_affinity_eV": 4.69, "ionisation_energy_hse06_eV": 6.74, "electron_affinity_hse06_eV": 4.4, "gap_at_face_eV": 1.08, "tensile_surface_stress_averaged_over_directions_N_per_m": 1.6, "outer_atoms_move_out_from_slab_middle_A": {"O": -0.16}, "moment_within_spheres_of_topmost_atoms_μB": {"Ru": 1.33}, "their_moment_within_spheres_in_the_crystal_μB": {"Ru": 1.55}}, "structure": {"cell": {"a": 5.35, "b": 5.465, "c": 9.299, "beta": 125.12}, "sites": [["Ca", "4e", 0.2605, 0.0502, 0.7491], ["Ga", "2a", 0, 0, 0], ["Ru", "2d", 0.5, 0, 0.5], ["O", "4e", 0.1662, 0.0219, 0.2511], ["O", "4e", 0.2498, 0.7047, 0.0436], ["O", "4e", 0.3425, 0.2083, 0.0447]], "relaxed_in": "r²SCAN", "starting_structure": "a calculated one from the Alexandria database", "slab": {"atoms": 120, "thickness_A": 16.0, "surface_cell": {"a": 7.61, "b": 10.93, "gamma": 90.0}}}, "ground_state": {"method": "r²SCAN", "program": "dft", "energy_above_hull_meV_per_atom": 0, "magnetic_order": "antiferromagnetic"}, "notes_on_the_results": {"notes": ["Another cut of this face gives 1.43 J/m².", "The remaining notes are on the crystal's structure and ground state.", "Without a U, the gap in r²SCAN of a compound with moments on an open d shell can be several times too narrow.", "The ground state leaves out spin–orbit coupling, which is strong on Ru, and can change or remove the moments, and with them the order and any gap."]}, "run_times": {"this_property": ["The learned potential PET-OMat, first guess at the structure, which DFT may not use (40 atoms): 7 s on 4 vCPUs (Intel Xeon).", "The learned potential PET-OMat, screening and relaxations of candidate slabs, 4 runs: from 2.8 min (at most 96 atoms, 1 face) to 13 min (at most 200 atoms, 8 faces) on 16 vCPUs, summing to 23 min.", "r²SCAN relaxation in a fixed cell, 8 runs (spin-polarised, cell with vacuum): from 56 s (80 atoms, 6 k-points, 6 steps) to 6.5 min (120 atoms, 9 k-points, 6 steps) on 16 vCPUs, summing to 29 min.", "r²SCAN single point, 18 runs (spin-polarised): from 14 s (40 atoms, 30 k-points) to 4.5 min (120 atoms, 16 k-points, cell with vacuum) on 16 vCPUs, summing to 29 min.", "r²SCAN single point with band energies, 5 runs (spin-polarised): from 12 s (40 atoms, 16 k-points, bands at 1 k-point) to 8.0 min (120 atoms, 16 k-points, bands at 20 k-points, cell with vacuum) on 16 vCPUs (AMD EPYC), summing to 30 min.", "HSE06 single point (40 atoms, 16 k-points, spin-polarised): 74 s on 16 vCPUs (AMD EPYC).", "HSE06 single point, 4 runs (80 atoms, spin-polarised, cell with vacuum): from 6.2 min (4 k-points) to 22 min (9 k-points) on 16 vCPUs, summing to 58 min.", "Together these used 45 vCPU-hours.", "These runs were for 4 cuts of its faces together."]}}